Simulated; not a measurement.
{"formula": "Na5CuO2S", "space_group": "P4/mmm", "property": "dielectric response", "method": {"name": "r²SCAN perturbation theory, at 0 K", "program": "dft", "known_error": "In our tests against measurements, in r²SCAN, electronic permittivities under 5, in transition metals' compounds, were typically 10% off (4 crystals), and static ones under 20 were 4% off (85, mostly measured at room temperature)."}, "notes": ["Our six compounds of Cu had electronic permittivities 15 to 38% too high.", "The indices and the reflectance, at normal incidence, hold well below the gap and above the vibrations, and the polarisability is by Clausius and Mossotti's relation. A single permittivity is a mean over directions, and the single index and the reflectance follow from the mean electronic permittivity. The principal indices are listed lowest first, and the birefringence is their spread.", "Tensors have x along a and y in the plane of a and b, and a Born tensor is that of the atom at its site's listed position, with a row for each direction of the field. An element's sites are numbered in the structure's order.", "The listed frequencies are harmonic, at Γ and transverse, with each degenerate set given once. Stability away from Γ wasn't calculated.", "The remaining notes are on the crystal's structure and ground state.", "r²SCAN puts Cu's and Ag's filled d levels too high, so such a compound's gap is typically 0.6 to 1.1 eV too narrow, and can close."], "values": {"static_permittivity": 8.02, "electronic_permittivity": 3.2, "ionic_permittivity": 4.82, "refractive_index": 1.79, "principal_refractive_indices": [1.78, 1.792, 1.792], "birefringence": 0.011, "reflectance_below_the_gap": 0.08, "electronic_polarisability_Å3_per_formula_unit": 16.7, "static_permittivity_tensor": [[8.59, 0, 0], [0, 8.59, 0], [0, 0, 6.86]], "electronic_permittivity_tensor": [[3.21, 0, 0], [0, 3.21, 0], [0, 0, 3.17]], "born_charges_e": [{"site": "Na1", "mean": 1.11, "tensor": [[1.15, 0, 0], [0, 1.15, 0], [0, 0, 1.03]]}, {"site": "Na2", "mean": 0.98, "tensor": [[0.94, 0, 0], [0, 1.01, 0], [0, 0, 0.99]]}, {"site": "Cu", "mean": -0.08, "tensor": [[-1.0, 0, 0], [0, -1.0, 0], [0, 0, 1.77]]}, {"site": "O", "mean": -1.52, "tensor": [[-1.03, 0, 0], [0, -1.03, 0], [0, 0, -2.51]]}, {"site": "S", "mean": -1.91, "tensor": [[-2.0, 0, 0], [0, -2.0, 0], [0, 0, -1.74]]}], "infrared_active_frequencies_cm-1": [100, 133, 151, 176, 191, 230, 291, 385, 664], "permittivity_that_each_adds": [0.81, 0.98, 1.54, 0.32, 0.68, 0.01, 0.06, 0.25, 0.17], "other_optical_frequencies_cm-1": [90, 118, 139, 194, 199, 364, 655], "highest_polar_longitudinal_frequency_cm-1": 719}, "structure": {"cell": {"a": 4.519, "c": 8.097}, "sites": [["Na", "1a", 0, 0, 0], ["Na", "4i", 0, 0.5, 0.2397], ["Cu", "1b", 0, 0, 0.5], ["O", "2g", 0, 0, 0.2797], ["S", "1c", 0.5, 0.5, 0]], "relaxed_in": "r²SCAN", "starting_structure": "a measured one from the Crystallography Open Database"}, "ground_state": {"method": "r²SCAN", "program": "dft", "energy_above_hull_meV_per_atom": 0, "magnetic_order": "none"}, "notes_on_the_results": {"notes": ["Of the 4.82 that the ions add to the mean permittivity, 1.54 comes from the vibration at 151 cm⁻¹ (kinetic energy 64% S and 35% Na), 0.98 from that at 133 cm⁻¹ (63% Cu and 34% Na) and 0.81 from that at 100 cm⁻¹ (82% Na and 16% S). The polar vibrations' mean frequency, weighted by what each adds and taken over inverse squares, is 143 cm⁻¹.", "The lowest optical vibration's kinetic energy is 86% Na and 14% O, and the highest one's 71% O and 28% Cu.", "The structure's symmetry forbids piezoelectricity."]}, "run_times": {"this_property": ["r²SCAN DFPT Γ-point phonons, permittivity and Born charges with their ground state (9 atoms, 100 k-points, further k-points of its own for the field's response): 20 s on 16 vCPUs (AMD EPYC)."]}}